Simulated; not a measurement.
{"material": "amorphous Ge₀.₇Sm₀.₃O₁.₈₅ on GaN", "family": "amorphous insulators on GaN and silicon carbide", "design": {"channel": "GaN", "host": "Ge", "guest": "Sm", "share": 0.3, "nitrogen": 0}, "what": "one periodic stack of amorphous Ge₀.₇Sm₀.₃O₁.₈₅ and GaN(0001), with two interfaces", "formula": "Ga120Sm12Ge28H18N120O83", "method": "Quenched from the melt with the learned potential PET-MAD, and partly relaxed in r²SCAN (our DFT code) with the channel's inner planes held. The barriers use this stack's line-up, HSE06 edges for the channel, and dielectric-dependent PBE0 edges for the vibrating glass. The channel is two mirrored halves, whose backs are capped with hydrogen and face each other across a gap.", "check_against_measurements": {"summary": "Barriers for holes were compared with 18 photoemission values from three groups, mostly of simple oxides on GaN. A change of insulator within one group's values was 0.63 eV off, against 1.03 eV for predicting no change, but among the metal oxides alone it was hardly better than predicting no change. Barriers for electrons failed the same check (1.6 eV off, no better than no change), and oxynitrides, the interface's own dipole and the other properties are unchecked.", "properties": {"barrier for holes": {"bar": "missed, with an error in a change of 0.63 eV, where 0.5 was allowed and predicting no change gives 1.03", "least_change_taken_as_resolved": "0.65 eV"}}, "failed": {"barrier for electrons": "an error in a change of 1.63 eV, against a bar of 0.50 and 1.60 for predicting no change"}}, "known_limit": "Against 12 measured cases on GaN and SiC, ten of this method's conduction edges were within about 0.8 eV, as often high as low. MgO's was about 3 eV too low, and that of an oxide of Al and Ti 1.5 eV too high. So a change in the barrier for electrons between insulators was no better than predicting none. Where our DFT code holds a lanthanide's 4f shell in the core, it uses pslibrary's PAW files with an added f projector. That projector was set by agreement with VASP, so a repeat in VASP isn't wholly independent.", "caveats": ["The learned potential treated Sm as Y. DFT has Sm with its 4f shell in the core, so the edges leave out any 4f levels.", "By our own rule, a cell is partly crystallised if its cations' strongest Bragg peak is over half a perfect crystal's. Glassy ones have 0.15 to 0.4 of it, and some lie between.", "The hybrid's gaps of these glasses can miss those of real films by about 2 eV either way. Silica's is 9.9 eV against a measured 8.9 (Afanas'ev and Stesmans, 2000), and MgO's barriers on GaN are 2.3 eV for holes and 0.1 for electrons, against a measured 1.2 and 2.8 (Supardan and colleagues, 2019)."], "quench_ps": 13.8, "partly_crystallised": false, "strongest_bragg_peak_of_the_cations": 0.227, "barriers_ev": {"electrons": 1.54, "holes": 1.197}, "r2scan_gap_at_one_k_point_ev": 2.265, "largest_force_left_ev_angstrom": 0.08, "structure_from_learned_potential": {"lattice_angstrom": [[9.567, 5.524, 0.0], [-9.567, 5.524, 0.0], [0.0, 0.0, 46.735]], "sites_fractional": [["Ga", 0.9924, 0.499, 0.6031], ["Ga", 0.1631, 0.8344, 0.6028], ["Ga", 0.005, 0.0051, 0.5983], ["Ga", 0.1732, 0.34, 0.6008], ["Ga", 0.3355, 0.6732, 0.6031], ["Ga", 0.3344, 0.1677, 0.6003], ["Ga", 0.5043, 0.4973, 0.6016], ["Ga", 0.6725, 0.8348, 0.5998], ["Ga", 0.5052, 0.0033, 0.5991], ["Ga", 0.6663, 0.3313, 0.5974], ["Ga", 0.8427, 0.667, 0.5984], ["Ga", 0.8368, 0.1667, 0.5975], ["N", 0.1649, 0.6659, 0.5892], ["N", 0.3339, 0.0001, 0.587], ["N", 0.1711, 0.1734, 0.5862], ["N", 0.342, 0.5095, 0.5882], ["N", 0.5028, 0.8322, 0.5872], ["N", 0.4998, 0.3327, 0.5857], ["N", 0.671, 0.6642, 0.5879], ["N", 0.8359, 0.001, 0.585], ["N", 0.6706, 0.1665, 0.5854], ["N", 0.8326, 0.4958, 0.5847], ["N", 0.0047, 0.8389, 0.5857], ["N", 0.0047, 0.3367, 0.5872], ["Ga", 0.1662, 0.6665, 0.5463], ["Ga", 0.3327, 0.9998, 0.5453], ["Ga", 0.1677, 0.1681, 0.5447], ["Ga", 0.335, 0.5021, 0.5457], ["Ga", 0.4997, 0.8323, 0.5452], ["Ga", 0.4994, 0.3332, 0.5445], ["Ga", 0.6669, 0.6657, 0.5453], ["Ga", 0.8336, 0.9999, 0.5439], ["Ga", 0.6668, 0.1663, 0.544], ["Ga", 0.8341, 0.4993, 0.544], ["Ga", 0.0016, 0.8343, 0.5444], ["Ga", 0.0014, 0.3347, 0.5452], ["N", 0.0, 0.5, 0.5311], ["N", 0.1667, 0.8333, 0.5311], ["N", 0.0, 0.0, 0.5311], ["N", 0.1667, 0.3333, 0.5311], ["N", 0.3333, 0.6667, 0.5311], ["N", 0.3333, 0.1667, 0.5311], ["N", 0.5, 0.5, 0.5311], ["N", 0.6667, 0.8333, 0.5311], ["N", 0.5, 0.0, 0.5311], ["N", 0.6667, 0.3333, 0.5311], ["N", 0.8333, 0.6667, 0.5311], ["N", 0.8333, 0.1667, 0.5311], ["Ga", 0.0, 0.5, 0.4892], ["Ga", 0.1667, 0.8333, 0.4892], ["Ga", 0.0, 0.0, 0.4892], ["Ga", 0.1667, 0.3333, 0.4892], ["Ga", 0.3333, 0.6667, 0.4892], ["Ga", 0.3333, 0.1667, 0.4892], ["Ga", 0.5, 0.5, 0.4892], ["Ga", 0.6667, 0.8333, 0.4892], ["Ga", 0.5, 0.0, 0.4892], ["Ga", 0.6667, 0.3333, 0.4892], ["Ga", 0.8333, 0.6667, 0.4892], ["Ga", 0.8333, 0.1667, 0.4892], ["N", 0.1667, 0.6667, 0.4755], ["N", 0.3333, 1.0, 0.4755], ["N", 0.1667, 0.1667, 0.4755], ["N", 0.3333, 0.5, 0.4755], ["N", 0.5, 0.8333, 0.4755], ["N", 0.5, 0.3333, 0.4755], ["N", 0.6667, 0.6667, 0.4755], ["N", 0.8333, 1.0, 0.4755], ["N", 0.6667, 0.1667, 0.4755], ["N", 0.8333, 0.5, 0.4755], ["N", 0.0, 0.8333, 0.4755], ["N", 1.0, 0.3333, 0.4755], ["Ga", 0.1667, 0.6667, 0.4336], ["Ga", 0.3333, 1.0, 0.4336], ["Ga", 0.1667, 0.1667, 0.4336], ["Ga", 0.3333, 0.5, 0.4336], ["Ga", 0.5, 0.8333, 0.4336], ["Ga", 0.5, 0.3333, 0.4336], ["Ga", 0.6667, 0.6667, 0.4336], ["Ga", 0.8333, 1.0, 0.4336], ["Ga", 0.6667, 0.1667, 0.4336], ["Ga", 0.8333, 0.5, 0.4336], ["Ga", 0.0, 0.8333, 0.4336], ["Ga", 1.0, 0.3333, 0.4336], ["N", 0.0, 0.5, 0.4199], ["N", 0.1667, 0.8333, 0.4199], ["N", 0.0, 0.0, 0.4199], ["N", 0.1667, 0.3333, 0.4199], ["N", 0.3333, 0.6667, 0.4199], ["N", 0.3333, 0.1667, 0.4199], ["N", 0.5, 0.5, 0.4199], ["N", 0.6667, 0.8333, 0.4199], ["N", 0.5, 0.0, 0.4199], ["N", 0.6667, 0.3333, 0.4199], ["N", 0.8333, 0.6667, 0.4199], ["N", 0.8333, 0.1667, 0.4199], ["Ga", 0.0, 0.5, 0.3781], ["Ga", 0.1667, 0.8333, 0.3781], ["Ga", 0.0, 0.0, 0.3781], ["Ga", 0.1667, 0.3333, 0.3781], ["Ga", 0.3333, 0.6667, 0.3781], ["Ga", 0.3333, 0.1667, 0.3781], ["Ga", 0.5, 0.5, 0.3781], ["Ga", 0.6667, 0.8333, 0.3781], ["Ga", 0.5, 0.0, 0.3781], ["Ga", 0.6667, 0.3333, 0.3781], ["Ga", 0.8333, 0.6667, 0.3781], ["Ga", 0.8333, 0.1667, 0.3781], ["N", 0.1667, 0.6667, 0.3644], ["N", 0.3333, 1.0, 0.3644], ["N", 0.1667, 0.1667, 0.3644], ["N", 0.3333, 0.5, 0.3644], ["N", 0.5, 0.8333, 0.3644], ["N", 0.5, 0.3333, 0.3644], ["N", 0.6667, 0.6667, 0.3644], ["N", 0.8333, 1.0, 0.3644], ["N", 0.6667, 0.1667, 0.3644], ["N", 0.8333, 0.5, 0.3644], ["N", 0.0, 0.8333, 0.3644], ["N", 1.0, 0.3333, 0.3644], ["H", 0.3333, 1.0, 0.3425], ["H", 0.1667, 0.1667, 0.3425], ["H", 0.3333, 0.5, 0.3425], ["H", 0.5, 0.8333, 0.3425], ["H", 0.6667, 0.6667, 0.3425], ["H", 0.6667, 0.1667, 0.3425], ["H", 0.8333, 0.5, 0.3425], ["H", 0.0, 0.8333, 0.3425], ["H", 1.0, 0.3333, 0.3425], ["Ga", 0.003, 0.4998, 0.9998], ["Ga", 0.1651, 0.8295, 0.0], ["Ga", 0.0057, 0.9965, 0.999], ["Ga", 0.17, 0.3332, 0.9997], ["Ga", 0.3277, 0.6623, 0.9954], ["Ga", 0.3344, 0.1649, 0.9995], ["Ga", 0.4994, 0.4995, 0.0016], ["Ga", 0.6655, 0.833, 0.0017], ["Ga", 0.5011, 0.9986, 0.0045], ["Ga", 0.6684, 0.3327, 0.0027], ["Ga", 0.8344, 0.6669, 0.0008], ["Ga", 0.8363, 0.1667, 0.0008], ["N", 0.1675, 0.6644, 0.0132], ["N", 0.3316, 0.9971, 0.0138], ["N", 0.1682, 0.1631, 0.0137], ["N", 0.3347, 0.5005, 0.0142], ["N", 0.4978, 0.8287, 0.0145], ["N", 0.5009, 0.3323, 0.0138], ["N", 0.6673, 0.6663, 0.0139], ["N", 0.8375, 0.9989, 0.0126], ["N", 0.6706, 0.1678, 0.0157], ["N", 0.8346, 0.5001, 0.0137], ["N", 0.9999, 0.831, 0.0146], ["N", 0.004, 0.3336, 0.0137], ["Ga", 0.1679, 0.6664, 0.0549], ["Ga", 0.332, 0.9994, 0.0557], ["Ga", 0.1667, 0.1662, 0.0553], ["Ga", 0.3331, 0.5008, 0.0553], ["Ga", 0.4986, 0.8309, 0.0558], ["Ga", 0.4995, 0.333, 0.0558], ["Ga", 0.6668, 0.6665, 0.0558], ["Ga", 0.8346, 0.0001, 0.0552], ["Ga", 0.6679, 0.1672, 0.0568], ["Ga", 0.8344, 0.5007, 0.0557], ["Ga", 0.0003, 0.8335, 0.0557], ["Ga", 0.0014, 0.334, 0.0554], ["N", 0.0, 0.5, 0.0693], ["N", 0.1667, 0.8333, 0.0693], ["N", 0.0, 0.0, 0.0693], ["N", 0.1667, 0.3333, 0.0693], ["N", 0.3333, 0.6667, 0.0693], ["N", 0.3333, 0.1667, 0.0693], ["N", 0.5, 0.5, 0.0693], ["N", 0.6667, 0.8333, 0.0693], ["N", 0.5, 0.0, 0.0693], ["N", 0.6667, 0.3333, 0.0693], ["N", 0.8333, 0.6667, 0.0693], ["N", 0.8333, 0.1667, 0.0693], ["Ga", 0.0, 0.5, 0.1111], ["Ga", 0.1667, 0.8333, 0.1111], ["Ga", 0.0, 0.0, 0.1111], ["Ga", 0.1667, 0.3333, 0.1111], ["Ga", 0.3333, 0.6667, 0.1111], ["Ga", 0.3333, 0.1667, 0.1111], ["Ga", 0.5, 0.5, 0.1111], ["Ga", 0.6667, 0.8333, 0.1111], ["Ga", 0.5, 0.0, 0.1111], ["Ga", 0.6667, 0.3333, 0.1111], ["Ga", 0.8333, 0.6667, 0.1111], ["Ga", 0.8333, 0.1667, 0.1111], ["N", 0.1667, 0.6667, 0.1248], ["N", 0.3333, 1.0, 0.1248], ["N", 0.1667, 0.1667, 0.1248], ["N", 0.3333, 0.5, 0.1248], ["N", 0.5, 0.8333, 0.1248], ["N", 0.5, 0.3333, 0.1248], ["N", 0.6667, 0.6667, 0.1248], ["N", 0.8333, 1.0, 0.1248], ["N", 0.6667, 0.1667, 0.1248], ["N", 0.8333, 0.5, 0.1248], ["N", 0.0, 0.8333, 0.1248], ["N", 1.0, 0.3333, 0.1248], ["Ga", 0.1667, 0.6667, 0.1667], ["Ga", 0.3333, 1.0, 0.1667], ["Ga", 0.1667, 0.1667, 0.1667], ["Ga", 0.3333, 0.5, 0.1667], ["Ga", 0.5, 0.8333, 0.1667], ["Ga", 0.5, 0.3333, 0.1667], ["Ga", 0.6667, 0.6667, 0.1667], ["Ga", 0.8333, 1.0, 0.1667], ["Ga", 0.6667, 0.1667, 0.1667], ["Ga", 0.8333, 0.5, 0.1667], ["Ga", 0.0, 0.8333, 0.1667], ["Ga", 1.0, 0.3333, 0.1667], ["N", 0.0, 0.5, 0.1804], ["N", 0.1667, 0.8333, 0.1804], ["N", 0.0, 0.0, 0.1804], ["N", 0.1667, 0.3333, 0.1804], ["N", 0.3333, 0.6667, 0.1804], ["N", 0.3333, 0.1667, 0.1804], ["N", 0.5, 0.5, 0.1804], ["N", 0.6667, 0.8333, 0.1804], ["N", 0.5, 0.0, 0.1804], ["N", 0.6667, 0.3333, 0.1804], ["N", 0.8333, 0.6667, 0.1804], ["N", 0.8333, 0.1667, 0.1804], ["Ga", 0.0, 0.5, 0.2223], ["Ga", 0.1667, 0.8333, 0.2223], ["Ga", 0.0, 0.0, 0.2223], ["Ga", 0.1667, 0.3333, 0.2223], ["Ga", 0.3333, 0.6667, 0.2223], ["Ga", 0.3333, 0.1667, 0.2223], ["Ga", 0.5, 0.5, 0.2223], ["Ga", 0.6667, 0.8333, 0.2223], ["Ga", 0.5, 0.0, 0.2223], ["Ga", 0.6667, 0.3333, 0.2223], ["Ga", 0.8333, 0.6667, 0.2223], ["Ga", 0.8333, 0.1667, 0.2223], ["N", 0.1667, 0.6667, 0.236], ["N", 0.3333, 1.0, 0.236], ["N", 0.1667, 0.1667, 0.236], ["N", 0.3333, 0.5, 0.236], ["N", 0.5, 0.8333, 0.236], ["N", 0.5, 0.3333, 0.236], ["N", 0.6667, 0.6667, 0.236], ["N", 0.8333, 1.0, 0.236], ["N", 0.6667, 0.1667, 0.236], ["N", 0.8333, 0.5, 0.236], ["N", 0.0, 0.8333, 0.236], ["N", 1.0, 0.3333, 0.236], ["H", 0.3333, 1.0, 0.2578], ["H", 0.1667, 0.1667, 0.2578], ["H", 0.3333, 0.5, 0.2578], ["H", 0.5, 0.8333, 0.2578], ["H", 0.6667, 0.6667, 0.2578], ["H", 0.6667, 0.1667, 0.2578], ["H", 0.8333, 0.5, 0.2578], ["H", 0.0, 0.8333, 0.2578], ["H", 1.0, 0.3333, 0.2578], ["O", 0.335, 0.1843, 0.6395], ["O", 0.4172, 0.4608, 0.8538], ["O", 0.6743, 0.3232, 0.6365], ["Ge", 0.9405, 0.6397, 0.6667], ["O", 0.971, 0.4908, 0.9603], ["O", 0.7736, 0.0389, 0.8166], ["Sm", 0.1588, 0.9446, 0.691], ["Ge", 0.515, 0.1664, 0.9465], ["O", 0.3384, 0.6837, 0.7165], ["Ge", 0.3017, 0.3009, 0.6585], ["Sm", 0.743, 0.6964, 0.707], ["O", 0.0323, 0.9813, 0.9594], ["Ge", 0.223, 0.0195, 0.8595], ["Ge", 0.0157, 0.7327, 0.7577], ["O", 0.4006, 0.5904, 0.9163], ["O", 0.0826, 0.2801, 0.7306], ["O", 0.0673, 0.0267, 0.7273], ["Ge", 0.5263, 0.888, 0.9467], ["Sm", 0.2072, 0.5364, 0.679], ["Ge", 0.0545, 0.5363, 0.7907], ["O", 0.5071, 0.4619, 0.6419], ["O", 0.9947, 0.5363, 0.8252], ["O", 0.756, 0.5357, 0.6767], ["Ge", 0.9463, 0.3465, 0.8878], ["O", 0.424, 0.7029, 0.7797], ["Ge", 0.1402, 0.937, 0.8071], ["O", 0.3527, 0.1987, 0.7332], ["O", 0.3591, 0.4382, 0.748], ["O", 0.0668, 0.6217, 0.6846], ["O", 0.1009, 0.0107, 0.8865], ["O", 0.3483, 0.4196, 0.6897], ["Sm", 0.1058, 0.1541, 0.9247], ["O", 0.5505, 0.9493, 0.7251], ["Ge", 0.1978, 0.1069, 0.7542], ["O", 0.6027, 0.5961, 0.7885], ["O", 0.8592, 0.2875, 0.8551], ["O", 0.4981, 0.2934, 0.6875], ["O", 0.9791, 0.4396, 0.6416], ["O", 0.5997, 0.7519, 0.6859], ["O", 0.9408, 0.655, 0.6298], ["O", 0.5996, 0.4828, 0.7284], ["O", 0.1666, 0.0775, 0.8296], ["O", 0.8818, 0.7691, 0.8574], ["O", 0.4931, 0.511, 0.9617], ["O", 0.0205, 0.2575, 0.9038], ["Sm", 0.6622, 0.8548, 0.7905], ["Sm", 0.3559, 0.8393, 0.7571], ["Ge", 0.8104, 0.3953, 0.8336], ["O", 0.1227, 0.1691, 0.7792], ["O", 0.56, 0.9893, 0.7825], ["O", 0.5518, 0.0432, 0.9651], ["Sm", 0.7084, 0.4648, 0.768], ["O", 0.8042, 0.4997, 0.8625], ["Ge", 0.4581, 0.9788, 0.8884], ["O", 0.2922, 0.8361, 0.8966], ["O", 0.3694, 0.1612, 0.9605], ["O", 0.2594, 0.0191, 0.7778], ["O", 0.9897, 0.821, 0.7888], ["O", 0.1695, 0.7153, 0.7833], ["O", 0.5131, 0.9999, 0.6381], ["O", 0.3915, 0.0869, 0.8687], ["Ge", 0.4253, 0.3743, 0.7187], ["Ge", 0.9858, 0.8102, 0.9428], ["O", 0.2188, 0.378, 0.6398], ["O", 0.8448, 0.1318, 0.7635], ["Ge", 0.0272, 0.2475, 0.7663], ["O", 0.2006, 0.2915, 0.9624], ["O", 0.1754, 0.1594, 0.6822], ["O", 0.9462, 0.7892, 0.6824], ["O", 0.201, 0.8722, 0.6422], ["Ge", 0.9096, 0.899, 0.8807], ["O", 0.6726, 0.3179, 0.9608], ["Sm", 0.6531, 0.5812, 0.8432], ["O", 0.6899, 0.4384, 0.8148], ["Sm", 0.1777, 0.6698, 0.9294], ["O", 0.6402, 0.8363, 0.9617], ["O", 0.2364, 0.5327, 0.9628], ["O", 0.5287, 0.1326, 0.912], ["Sm", 0.0166, 0.6674, 0.8674], ["O", 0.5579, 0.9072, 0.9111], ["O", 0.7571, 0.2543, 0.6864], ["Ge", 0.6986, 0.9587, 0.8488], ["O", 0.7138, 0.8439, 0.6379], ["O", 0.5656, 0.9926, 0.859], ["O", 0.1007, 0.4105, 0.7833], ["O", 0.0077, 0.0187, 0.6374], ["O", 0.6495, 0.2388, 0.7522], ["Ge", 0.0381, 0.1612, 0.7022], ["O", 0.122, 0.7961, 0.9618], ["Ge", 0.8848, 0.2887, 0.6621], ["Sm", 0.658, 0.6834, 0.9324], ["O", 0.8271, 0.9955, 0.8754], ["O", 0.3656, 0.9536, 0.688], ["O", 0.812, 0.3273, 0.9116], ["O", 0.8486, 0.6845, 0.7446], ["O", 0.0132, 0.7274, 0.9133], ["O", 0.1699, 0.8574, 0.8386], ["O", 0.8258, 0.689, 0.9612], ["Ge", 0.3254, 0.4553, 0.945], ["O", 0.8712, 0.8584, 0.9175], ["O", 0.6376, 0.7833, 0.8363], ["O", 0.0737, 0.5259, 0.8907], ["O", 0.8743, 0.018, 0.6897], ["O", 0.0296, 0.301, 0.6811], ["O", 0.8046, 0.3032, 0.8], ["Ge", 0.5209, 0.787, 0.713], ["O", 0.6059, 0.738, 0.7417], ["O", 0.8347, 0.1404, 0.6386], ["O", 0.612, 0.5685, 0.8936], ["O", 0.3274, 0.7062, 0.6447], ["O", 0.8492, 0.1898, 0.9617], ["O", 0.3236, 0.3388, 0.9142], ["Ge", 0.6082, 0.3971, 0.6593], ["Ge", 0.4776, 0.5918, 0.7648], ["Ge", 0.4263, 0.4809, 0.8896], ["O", 0.3618, 0.7879, 0.9618], ["Ge", 0.3578, 0.881, 0.6539], ["O", 0.9397, 0.5411, 0.7645], ["Sm", 0.5691, 0.1458, 0.7085], ["Ge", 0.8396, 0.33, 0.9474], ["O", 0.1551, 0.832, 0.7343], ["Ge", 0.7065, 0.1572, 0.7784], ["Ge", 0.8521, 0.9908, 0.6521]]}, "structure_after_r2scan": {"lattice_angstrom": [[9.567, 5.524, 0.0], [-9.567, 5.524, 0.0], [0.0, 0.0, 46.735]], "sites_fractional": [["Ga", 0.9893, 0.4992, 0.6031], ["Ga", 0.1609, 0.8344, 0.6021], ["Ga", 0.0018, 0.0043, 0.598], ["Ga", 0.1703, 0.339, 0.5997], ["Ga", 0.3317, 0.6713, 0.6025], ["Ga", 0.3316, 0.1678, 0.6], ["Ga", 0.5046, 0.4979, 0.6018], ["Ga", 0.669, 0.8317, 0.5997], ["Ga", 0.5027, 0.0024, 0.5994], ["Ga", 0.6634, 0.3295, 0.5975], ["Ga", 0.8385, 0.6655, 0.598], ["Ga", 0.8334, 0.1653, 0.5968], ["N", 0.1614, 0.6651, 0.5886], ["N", 0.3325, 0.0007, 0.5869], ["N", 0.1683, 0.1721, 0.5858], ["N", 0.3406, 0.5085, 0.588], ["N", 0.5004, 0.8315, 0.5873], ["N", 0.4976, 0.332, 0.5856], ["N", 0.6692, 0.6644, 0.5871], ["N", 0.8323, 0.9992, 0.5849], ["N", 0.6673, 0.1649, 0.5852], ["N", 0.8291, 0.4938, 0.5846], ["N", 0.0019, 0.8383, 0.5856], ["N", 0.0014, 0.3361, 0.587], ["Ga", 0.1655, 0.6662, 0.5461], ["Ga", 0.3328, 0.0001, 0.5453], ["Ga", 0.1674, 0.1679, 0.5445], ["Ga", 0.3353, 0.5023, 0.5457], ["Ga", 0.4996, 0.8325, 0.5453], ["Ga", 0.4993, 0.3333, 0.5445], ["Ga", 0.6667, 0.6658, 0.545], ["Ga", 0.8331, 0.9995, 0.5439], ["Ga", 0.6662, 0.1662, 0.5439], ["Ga", 0.8336, 0.4989, 0.544], ["Ga", 0.0012, 0.8343, 0.5444], ["Ga", 0.0009, 0.3348, 0.5451], ["N", 0.0, 0.5, 0.5311], ["N", 0.1667, 0.8333, 0.5311], ["N", 0.0, 0.0, 0.5311], ["N", 0.1667, 0.3333, 0.5311], ["N", 0.3333, 0.6667, 0.5311], ["N", 0.3333, 0.1667, 0.5311], ["N", 0.5, 0.5, 0.5311], ["N", 0.6667, 0.8333, 0.5311], ["N", 0.5, 0.0, 0.5311], ["N", 0.6667, 0.3333, 0.5311], ["N", 0.8333, 0.6667, 0.5311], ["N", 0.8333, 0.1667, 0.5311], ["Ga", 0.0, 0.5, 0.4892], ["Ga", 0.1667, 0.8333, 0.4892], ["Ga", 0.0, 0.0, 0.4892], ["Ga", 0.1667, 0.3333, 0.4892], ["Ga", 0.3333, 0.6667, 0.4892], ["Ga", 0.3333, 0.1667, 0.4892], ["Ga", 0.5, 0.5, 0.4892], ["Ga", 0.6667, 0.8333, 0.4892], ["Ga", 0.5, 0.0, 0.4892], ["Ga", 0.6667, 0.3333, 0.4892], ["Ga", 0.8333, 0.6667, 0.4892], ["Ga", 0.8333, 0.1667, 0.4892], ["N", 0.1667, 0.6667, 0.4755], ["N", 0.3333, 1.0, 0.4755], ["N", 0.1667, 0.1667, 0.4755], ["N", 0.3333, 0.5, 0.4755], ["N", 0.5, 0.8333, 0.4755], ["N", 0.5, 0.3333, 0.4755], ["N", 0.6667, 0.6667, 0.4755], ["N", 0.8333, 1.0, 0.4755], ["N", 0.6667, 0.1667, 0.4755], ["N", 0.8333, 0.5, 0.4755], ["N", 0.0, 0.8333, 0.4755], ["N", 1.0, 0.3333, 0.4755], ["Ga", 0.1667, 0.6667, 0.4336], ["Ga", 0.3333, 1.0, 0.4336], ["Ga", 0.1667, 0.1667, 0.4336], ["Ga", 0.3333, 0.5, 0.4336], ["Ga", 0.5, 0.8333, 0.4336], ["Ga", 0.5, 0.3333, 0.4336], ["Ga", 0.6667, 0.6667, 0.4336], ["Ga", 0.8333, 1.0, 0.4336], ["Ga", 0.6667, 0.1667, 0.4336], ["Ga", 0.8333, 0.5, 0.4336], ["Ga", 0.0, 0.8333, 0.4336], ["Ga", 1.0, 0.3333, 0.4336], ["N", 0.0, 0.5, 0.4199], ["N", 0.1667, 0.8333, 0.4199], ["N", 0.0, 0.0, 0.4199], ["N", 0.1667, 0.3333, 0.4199], ["N", 0.3333, 0.6667, 0.4199], ["N", 0.3333, 0.1667, 0.4199], ["N", 0.5, 0.5, 0.4199], ["N", 0.6667, 0.8333, 0.4199], ["N", 0.5, 0.0, 0.4199], ["N", 0.6667, 0.3333, 0.4199], ["N", 0.8333, 0.6667, 0.4199], ["N", 0.8333, 0.1667, 0.4199], ["Ga", 0.0, 0.5, 0.3781], ["Ga", 0.1667, 0.8333, 0.3781], ["Ga", 0.0, 0.0, 0.3781], ["Ga", 0.1667, 0.3333, 0.3781], ["Ga", 0.3333, 0.6667, 0.3781], ["Ga", 0.3333, 0.1667, 0.3781], ["Ga", 0.5, 0.5, 0.3781], ["Ga", 0.6667, 0.8333, 0.3781], ["Ga", 0.5, 0.0, 0.3781], ["Ga", 0.6667, 0.3333, 0.3781], ["Ga", 0.8333, 0.6667, 0.3781], ["Ga", 0.8333, 0.1667, 0.3781], ["N", 0.1667, 0.6667, 0.3644], ["N", 0.3333, 1.0, 0.3644], ["N", 0.1667, 0.1667, 0.3644], ["N", 0.3333, 0.5, 0.3644], ["N", 0.5, 0.8333, 0.3644], ["N", 0.5, 0.3333, 0.3644], ["N", 0.6667, 0.6667, 0.3644], ["N", 0.8333, 1.0, 0.3644], ["N", 0.6667, 0.1667, 0.3644], ["N", 0.8333, 0.5, 0.3644], ["N", 0.0, 0.8333, 0.3644], ["N", 1.0, 0.3333, 0.3644], ["H", 0.3333, 1.0, 0.3425], ["H", 0.1667, 0.1667, 0.3425], ["H", 0.3333, 0.5, 0.3425], ["H", 0.5, 0.8333, 0.3425], ["H", 0.6667, 0.6667, 0.3425], ["H", 0.6667, 0.1667, 0.3425], ["H", 0.8333, 0.5, 0.3425], ["H", 0.0, 0.8333, 0.3425], ["H", 1.0, 0.3333, 0.3425], ["Ga", 0.0018, 0.5007, 0.9995], ["Ga", 0.1662, 0.8305, 0.0015], ["Ga", 0.0038, 0.9978, 0.0004], ["Ga", 0.167, 0.3365, 0.9996], ["Ga", 0.3247, 0.6613, 0.9956], ["Ga", 0.3317, 0.1669, 0.9998], ["Ga", 0.4953, 0.5012, 0.0001], ["Ga", 0.6628, 0.8344, 0.0008], ["Ga", 0.4995, 0.9992, 0.004], ["Ga", 0.6655, 0.3334, 0.003], ["Ga", 0.8314, 0.6666, 0.0021], ["Ga", 0.8346, 0.1683, 0.0002], ["N", 0.1655, 0.6644, 0.0137], ["N", 0.3318, 0.9997, 0.0141], ["N", 0.1666, 0.1649, 0.0141], ["N", 0.3334, 0.5011, 0.0145], ["N", 0.4964, 0.8302, 0.0143], ["N", 0.4991, 0.3354, 0.0135], ["N", 0.6637, 0.6673, 0.0135], ["N", 0.835, 0.0002, 0.0124], ["N", 0.6689, 0.1681, 0.0153], ["N", 0.8327, 0.5001, 0.014], ["N", 0.9992, 0.8316, 0.015], ["N", 0.0004, 0.3341, 0.0137], ["Ga", 0.1675, 0.6658, 0.0552], ["Ga", 0.3324, 0.0, 0.0559], ["Ga", 0.1668, 0.1668, 0.0555], ["Ga", 0.3332, 0.5007, 0.0553], ["Ga", 0.4984, 0.8312, 0.0556], ["Ga", 0.4992, 0.334, 0.0556], ["Ga", 0.6655, 0.6664, 0.0556], ["Ga", 0.8338, 0.0002, 0.0551], ["Ga", 0.6678, 0.167, 0.0565], ["Ga", 0.8343, 0.5004, 0.0558], ["Ga", 0.0003, 0.8336, 0.0562], ["Ga", 0.0009, 0.334, 0.0554], ["N", 0.0, 0.5, 0.0693], ["N", 0.1667, 0.8333, 0.0693], ["N", 0.0, 0.0, 0.0693], ["N", 0.1667, 0.3333, 0.0693], ["N", 0.3333, 0.6667, 0.0693], ["N", 0.3333, 0.1667, 0.0693], ["N", 0.5, 0.5, 0.0693], ["N", 0.6667, 0.8333, 0.0693], ["N", 0.5, 0.0, 0.0693], ["N", 0.6667, 0.3333, 0.0693], ["N", 0.8333, 0.6667, 0.0693], ["N", 0.8333, 0.1667, 0.0693], ["Ga", 0.0, 0.5, 0.1111], ["Ga", 0.1667, 0.8333, 0.1111], ["Ga", 0.0, 0.0, 0.1111], ["Ga", 0.1667, 0.3333, 0.1111], ["Ga", 0.3333, 0.6667, 0.1111], ["Ga", 0.3333, 0.1667, 0.1111], ["Ga", 0.5, 0.5, 0.1111], ["Ga", 0.6667, 0.8333, 0.1111], ["Ga", 0.5, 0.0, 0.1111], ["Ga", 0.6667, 0.3333, 0.1111], ["Ga", 0.8333, 0.6667, 0.1111], ["Ga", 0.8333, 0.1667, 0.1111], ["N", 0.1667, 0.6667, 0.1248], ["N", 0.3333, 1.0, 0.1248], ["N", 0.1667, 0.1667, 0.1248], ["N", 0.3333, 0.5, 0.1248], ["N", 0.5, 0.8333, 0.1248], ["N", 0.5, 0.3333, 0.1248], ["N", 0.6667, 0.6667, 0.1248], ["N", 0.8333, 1.0, 0.1248], ["N", 0.6667, 0.1667, 0.1248], ["N", 0.8333, 0.5, 0.1248], ["N", 0.0, 0.8333, 0.1248], ["N", 1.0, 0.3333, 0.1248], ["Ga", 0.1667, 0.6667, 0.1667], ["Ga", 0.3333, 1.0, 0.1667], ["Ga", 0.1667, 0.1667, 0.1667], ["Ga", 0.3333, 0.5, 0.1667], ["Ga", 0.5, 0.8333, 0.1667], ["Ga", 0.5, 0.3333, 0.1667], ["Ga", 0.6667, 0.6667, 0.1667], ["Ga", 0.8333, 1.0, 0.1667], ["Ga", 0.6667, 0.1667, 0.1667], ["Ga", 0.8333, 0.5, 0.1667], ["Ga", 0.0, 0.8333, 0.1667], ["Ga", 1.0, 0.3333, 0.1667], ["N", 0.0, 0.5, 0.1804], ["N", 0.1667, 0.8333, 0.1804], ["N", 0.0, 0.0, 0.1804], ["N", 0.1667, 0.3333, 0.1804], ["N", 0.3333, 0.6667, 0.1804], ["N", 0.3333, 0.1667, 0.1804], ["N", 0.5, 0.5, 0.1804], ["N", 0.6667, 0.8333, 0.1804], ["N", 0.5, 0.0, 0.1804], ["N", 0.6667, 0.3333, 0.1804], ["N", 0.8333, 0.6667, 0.1804], ["N", 0.8333, 0.1667, 0.1804], ["Ga", 0.0, 0.5, 0.2223], ["Ga", 0.1667, 0.8333, 0.2223], ["Ga", 0.0, 0.0, 0.2223], ["Ga", 0.1667, 0.3333, 0.2223], ["Ga", 0.3333, 0.6667, 0.2223], ["Ga", 0.3333, 0.1667, 0.2223], ["Ga", 0.5, 0.5, 0.2223], ["Ga", 0.6667, 0.8333, 0.2223], ["Ga", 0.5, 0.0, 0.2223], ["Ga", 0.6667, 0.3333, 0.2223], ["Ga", 0.8333, 0.6667, 0.2223], ["Ga", 0.8333, 0.1667, 0.2223], ["N", 0.1667, 0.6667, 0.236], ["N", 0.3333, 1.0, 0.236], ["N", 0.1667, 0.1667, 0.236], ["N", 0.3333, 0.5, 0.236], ["N", 0.5, 0.8333, 0.236], ["N", 0.5, 0.3333, 0.236], ["N", 0.6667, 0.6667, 0.236], ["N", 0.8333, 1.0, 0.236], ["N", 0.6667, 0.1667, 0.236], ["N", 0.8333, 0.5, 0.236], ["N", 0.0, 0.8333, 0.236], ["N", 1.0, 0.3333, 0.236], ["H", 0.3333, 1.0, 0.2578], ["H", 0.1667, 0.1667, 0.2578], ["H", 0.3333, 0.5, 0.2578], ["H", 0.5, 0.8333, 0.2578], ["H", 0.6667, 0.6667, 0.2578], ["H", 0.6667, 0.1667, 0.2578], ["H", 0.8333, 0.5, 0.2578], ["H", 0.0, 0.8333, 0.2578], ["H", 1.0, 0.3333, 0.2578], ["O", 0.3326, 0.1952, 0.639], ["O", 0.3717, 0.4735, 0.8526], ["O", 0.6638, 0.3093, 0.6364], ["Ge", 0.9234, 0.6356, 0.6661], ["O", 0.9617, 0.4929, 0.9602], ["O", 0.7394, 0.0682, 0.8127], ["Sm", 0.1407, 0.9312, 0.6912], ["Ge", 0.5074, 0.1666, 0.9465], ["O", 0.302, 0.6743, 0.7183], ["Ge", 0.2673, 0.282, 0.659], ["Sm", 0.7033, 0.6864, 0.7009], ["O", 0.0211, 0.9762, 0.9607], ["Ge", 0.202, 0.0416, 0.8583], ["Ge", 0.9699, 0.7459, 0.7564], ["O", 0.3401, 0.58, 0.9155], ["O", 0.0512, 0.2817, 0.7294], ["O", 0.0394, 0.0283, 0.7282], ["Ge", 0.5218, 0.8871, 0.9453], ["Sm", 0.1893, 0.5321, 0.6787], ["Ge", 0.0284, 0.5478, 0.7921], ["O", 0.5327, 0.4841, 0.6408], ["O", 0.9527, 0.5403, 0.8253], ["O", 0.7467, 0.5186, 0.6773], ["Ge", 0.9144, 0.3536, 0.886], ["O", 0.4027, 0.6973, 0.7783], ["Ge", 0.117, 0.9502, 0.8065], ["O", 0.3251, 0.1867, 0.7314], ["O", 0.3378, 0.4221, 0.7473], ["O", 0.0615, 0.6404, 0.6841], ["O", 0.0736, 0.0271, 0.8836], ["O", 0.3341, 0.4094, 0.6882], ["Sm", 0.0571, 0.1461, 0.9251], ["O", 0.5375, 0.9374, 0.7284], ["Ge", 0.1748, 0.1162, 0.7539], ["O", 0.5749, 0.5916, 0.7882], ["O", 0.8143, 0.2892, 0.855], ["O", 0.484, 0.2832, 0.6866], ["O", 0.9714, 0.4386, 0.642], ["O", 0.546, 0.7437, 0.6827], ["O", 0.9319, 0.6505, 0.6294], ["O", 0.5804, 0.4729, 0.7267], ["O", 0.1503, 0.0982, 0.8276], ["O", 0.8454, 0.7821, 0.8578], ["O", 0.4789, 0.5179, 0.9601], ["O", 0.9926, 0.2702, 0.9023], ["Sm", 0.6431, 0.8626, 0.7843], ["Sm", 0.3229, 0.8366, 0.7589], ["Ge", 0.771, 0.4015, 0.8344], ["O", 0.0979, 0.1791, 0.7783], ["O", 0.5248, 0.9885, 0.7833], ["O", 0.5422, 0.04, 0.9642], ["Sm", 0.6771, 0.4521, 0.7694], ["O", 0.7715, 0.5132, 0.8626], ["Ge", 0.4328, 0.9859, 0.8879], ["O", 0.2701, 0.8416, 0.896], ["O", 0.3637, 0.1628, 0.9609], ["O", 0.2337, 0.0261, 0.7772], ["O", 0.9627, 0.8336, 0.7889], ["O", 0.1615, 0.7183, 0.7906], ["O", 0.5046, 0.9958, 0.6384], ["O", 0.3649, 0.0994, 0.8706], ["Ge", 0.4081, 0.3625, 0.7174], ["Ge", 0.9939, 0.8127, 0.9472], ["O", 0.208, 0.3744, 0.6386], ["O", 0.8166, 0.1359, 0.7626], ["Ge", 0.9982, 0.2536, 0.7653], ["O", 0.1871, 0.285, 0.9626], ["O", 0.151, 0.148, 0.6828], ["O", 0.9209, 0.7854, 0.6795], ["O", 0.1968, 0.8768, 0.6411], ["Ge", 0.881, 0.9248, 0.878], ["O", 0.6653, 0.3155, 0.9616], ["Sm", 0.613, 0.5888, 0.842], ["O", 0.6341, 0.421, 0.8174], ["Sm", 0.1724, 0.6606, 0.9276], ["O", 0.6411, 0.8422, 0.9607], ["O", 0.2167, 0.5218, 0.9658], ["O", 0.5166, 0.137, 0.9115], ["Sm", 0.9917, 0.6855, 0.8669], ["O", 0.5364, 0.9058, 0.9092], ["O", 0.7541, 0.2549, 0.6873], ["Ge", 0.6688, 0.9785, 0.8448], ["O", 0.7123, 0.8368, 0.638], ["O", 0.5319, 0.9997, 0.8572], ["O", 0.0642, 0.416, 0.782], ["O", 0.0039, 0.0281, 0.6369], ["O", 0.6206, 0.2289, 0.7538], ["Ge", 0.0125, 0.1524, 0.7029], ["O", 0.1312, 0.7992, 0.9629], ["Ge", 0.8704, 0.2831, 0.661], ["Sm", 0.6701, 0.691, 0.9305], ["O", 0.8138, 0.0301, 0.8676], ["O", 0.3526, 0.9354, 0.6886], ["O", 0.7903, 0.3387, 0.9123], ["O", 0.81, 0.7026, 0.7428], ["O", 0.9893, 0.7433, 0.9143], ["O", 0.1476, 0.877, 0.8382], ["O", 0.8281, 0.6898, 0.9626], ["Ge", 0.305, 0.45, 0.9449], ["O", 0.8469, 0.9018, 0.9149], ["O", 0.6189, 0.8084, 0.8318], ["O", 0.0438, 0.5311, 0.888], ["O", 0.8516, 0.0079, 0.6891], ["O", 0.0149, 0.2866, 0.6786], ["O", 0.7727, 0.3211, 0.7988], ["Ge", 0.4828, 0.7748, 0.7131], ["O", 0.5687, 0.7138, 0.7384], ["O", 0.8181, 0.1341, 0.6377], ["O", 0.5657, 0.5708, 0.8927], ["O", 0.3115, 0.7009, 0.6431], ["O", 0.8494, 0.1938, 0.9606], ["O", 0.2951, 0.3383, 0.9132], ["Ge", 0.5963, 0.3864, 0.6585], ["Ge", 0.4486, 0.5804, 0.7638], ["Ge", 0.3806, 0.4836, 0.8887], ["O", 0.3622, 0.7771, 0.9611], ["Ge", 0.348, 0.8751, 0.6535], ["O", 0.9193, 0.5665, 0.7658], ["Sm", 0.5597, 0.138, 0.7095], ["Ge", 0.8317, 0.3321, 0.947], ["O", 0.1207, 0.8284, 0.7359], ["Ge", 0.681, 0.1547, 0.7825], ["Ge", 0.8447, 0.9904, 0.6514]]}, "definitions": "The barrier for holes is the channel's valence edge less the insulator's, and that for electrons is the insulator's conduction edge less the channel's. By our own rule, the glass's valence edge passes over one filled level for every 20 anions, which in oxides usually puts it 0.2 to 0.7 eV under the highest, and with nitrogen can put it further. Its conduction edge passes over up to as many empty levels that are spread over fewer than ten atoms.", "run_times": ["r²SCAN and HSE06 on the channel's crystal in our DFT code (4 atoms): 11 s on 16 vCPUs (Intel Xeon).", "melt, quench and vibrations of the glass with PET-MAD, 6 runs (114 atoms): 2,715 to 2,934 s each on 4 vCPUs (AMD EPYC).", "r²SCAN relaxation of the glass in our DFT code, 6 runs (114 atoms): 329 to 1,053 s each on 16 vCPUs (Intel Xeon).", "levels of the glass in our DFT code, once with HSE06 and twice with dielectric-dependent PBE0, 6 runs (114 atoms): 584 to 788 s each on 16 vCPUs (Intel Xeon).", "melt and quench of the insulator on the channel with PET-MAD, 10 runs (291 atoms): 1,338 to 1,993 s each on 16 vCPUs (AMD EPYC).", "r²SCAN relaxation of the stack in our DFT code, 10 runs (381 atoms): 588 to 1,429 s each on 16 vCPUs (Intel Xeon)."]}